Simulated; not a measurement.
{"formula": "KBaUO4", "space_group": "I4mm", "property": "altermagnetism and spin splitting", "method": {"name": "r²SCAN+U (U = 1 eV on uranium)", "program": "dft", "known_error": "Its classing of a given order agreed with a second analysis for all 137 antiferromagnets in our tests, so it is as sure as the calculated order and structure."}, "notes": ["In the calculated order, spins are opposed in all of the U–U pairs at 4.39 Å and in none at 6.21 Å. The real crystal's pattern can be another.", "The values leave out spin–orbit coupling.", "The remaining notes are on the crystal's structure and ground state.", "The moments on uranium are the spins alone, without the orbital moment, which opposes the spin and is usually as large or larger. The real moments on uranium, and their order, may be quite different, or they may vanish.", "In our tests on UO₂, CeO₂ and CeF₃, the gap in r²SCAN+U was about 1 to 3 eV too narrow (against the measured gaps in Chen and Kaltsoyannis, J. Phys. Chem. C 126, 11426, 2022; Lukens et al., Chemical Science, 2023; and Itoh et al., Journal of Luminescence, 2009).", "With spin–orbit coupling a gap in r²SCAN+U is usually too narrow, so it needn't be nearer the real one than the gap without.", "r²SCAN+U can choose the wrong magnetic order, or give one to a crystal that really has none."], "structure": {"cell": {"a": 4.391, "c": 13.302}, "sites": [["K", "2a", 0, 0, 0], ["Ba", "2a", 0, 0, 0.2983], ["U", "2a", 0, 0, 0.645], ["O", "2a", 0, 0, 0.4913], ["O", "2a", 0, 0, 0.801], ["O", "4b", 0, 0.5, 0.1559]], "relaxed_in": "r²SCAN+U (U = 1 eV on uranium)", "starting_structure": "a calculated one from the Alexandria database"}, "values": {"is_altermagnet": false, "largest_spin_moment_within_a_sphere_μB": 0.86}, "ground_state": {"method": "r²SCAN+U", "program": "dft", "energy_above_hull_meV_per_atom": 0, "magnetic_order": "antiferromagnetic"}, "notes_on_the_results": {"notes": ["It isn't an altermagnet, since a translation takes one spin's atoms to the other's, which makes the two spins' bands the same at every k-point. None of the orders that were searched is one."]}}